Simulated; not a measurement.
{"formula": "CaBi2S2F4", "space_group": "I4/mmm", "property": "dielectric response", "method": {"name": "r²SCAN perturbation theory, at 0 K", "program": "dft", "known_error": "In our tests of r²SCAN on salts of Pb or Bi, without spin–orbit coupling, no electronic permittivity under 10 was compared with a measurement."}, "notes": ["The indices and the reflectance, at normal incidence, hold well below the gap and above the vibrations, and the polarisability is by Clausius and Mossotti's relation. A single permittivity is a mean over directions, and the single index and the reflectance follow from the mean electronic permittivity. The principal indices are listed lowest first, and the birefringence is their spread.", "Tensors have x along a and y in the plane of a and b, and a Born tensor is that of the atom at its site's listed position, with a row for each direction of the field.", "The listed frequencies are harmonic, at Γ and transverse, with each degenerate set given once, and a negative one is imaginary. Stability away from Γ wasn't calculated.", "The remaining notes are on the crystal's structure and ground state.", "Without spin–orbit coupling, the gap in r²SCAN of a compound of Pb, Bi or Po can be far wider than the real one, as it is in PbTe and Bi₂Te₃.", "With spin–orbit coupling a gap in r²SCAN is usually too narrow, so it needn't be nearer the real one than the gap without."], "caution": "Some of these results are doubtful; see the notes after them.", "values": {"static_permittivity": null, "electronic_permittivity": 7.77, "ionic_permittivity": null, "refractive_index": 2.79, "principal_refractive_indices": [2.067, 3.086, 3.086], "birefringence": 1.019, "reflectance_below_the_gap": 0.223, "electronic_polarisability_Å3_per_formula_unit": 24.5, "static_permittivity_tensor": null, "electronic_permittivity_tensor": [[9.52, 0, 0], [0, 9.52, 0], [0, 0, 4.27]], "born_charges_e": [{"site": "Ca", "mean": 3.04, "tensor": [[2.34, 0, 0], [0, 2.34, 0], [0, 0, 4.43]]}, {"site": "Bi", "mean": 5.63, "tensor": [[6.76, 0, 0], [0, 6.76, 0], [0, 0, 3.38]]}, {"site": "S", "mean": -3.51, "tensor": [[-4.7, 0, 0], [0, -4.7, 0], [0, 0, -1.11]]}, {"site": "F", "mean": -1.82, "tensor": [[-1.98, 0, 0], [0, -1.24, 0], [0, 0, -2.24]]}], "infrared_active_frequencies_cm-1": [-77, 115, 150, 216, 224, 308, 320], "permittivity_that_each_adds": null, "other_optical_frequencies_cm-1": [-38, 117, 122, 183, 225, 264, 290, 299, 391], "highest_polar_longitudinal_frequency_cm-1": 431}, "structure": {"cell": {"a": 3.906, "c": 19.394}, "sites": [["Ca", "2a", 0, 0, 0], ["Bi", "4e", 0, 0, 0.3451], ["S", "4e", 0, 0, 0.1995], ["F", "8g", 0, 0.5, 0.0689]], "relaxed_in": "r²SCAN", "starting_structure": "a calculated one, made by putting other elements into a structure from the Materials Project or the Crystallography Open Database and relaxing it with the learned potential PET-OMat"}, "ground_state": {"method": "r²SCAN", "program": "dft", "energy_above_hull_meV_per_atom": 22, "magnetic_order": "none"}, "notes_on_the_results": {"notes": ["The static permittivity is too unsure to count as a result. A vibration at Γ is imaginary, at 77i cm⁻¹, so in r²SCAN the crystal would distort, unless zero-point motion or heat holds it. The ions' response holds only at a minimum. Moving the atoms along the vibration at 77i cm⁻¹ would lower the space group to Imm2 or Fmm2, or further, depending on how its components are combined. From the electrons and the real vibrations alone, the static permittivity would be 16.4 in the plane of a and b and 24.6 along c, with a mean of 19.2. That leaves out a polar vibration that came out imaginary or at zero, so a real crystal's value may be far higher for a field along that vibration's dipole.", "The lowest optical vibration's kinetic energy is 48% S, 27% Bi and 21% F, and the highest one's 95% F.", "The structure's symmetry forbids piezoelectricity."]}, "run_times": {"this_property": ["r²SCAN DFPT Γ-point phonons, permittivity and Born charges with their ground state (9 atoms, 100 k-points, 400-point k-mesh for the density and further k-points of its own for the field's response): 30 s on 16 vCPUs (Intel Xeon)."]}}